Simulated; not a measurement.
{"formula": "C14H22", "space_group": "P2_1/c", "property": "effective masses", "method": {"name": "r²SCAN+rVV10 without spin–orbit coupling or phonons, as the bare bands' conductivity masses, averaged over each edge's carriers at 300 K", "program": "The DFT code and BoltzTraP2 26.3.1"}, "notes": ["A carrier's mass is the harmonic mean over directions.", "The distance to the next band is the least at one k-point, among the states within 0.1 eV of the edge.", "Coordinates of k are in the reciprocal axes of the conventional cell.", "The remaining notes are on the crystal's structure and ground state.", "In a crystal of molecules, the gap in r²SCAN+rVV10 was typically 35 to 45% narrower than by G₀W₀ in our tests."], "values": {"electron_mass_mₑ": 6.8, "electron_masses_by_direction_mₑ": {"along b": 5.6, "at 18° from [101]": 6.1, "at 15° from [10−1]": 9.9}, "electron_density_of_states_mass_mₑ": 10, "effective_density_of_conduction_states_at_300_K_per_cm3": 8e+20, "conduction_bottom_at": "zone-boundary point k = (0.5, 0, 0)", "distance_to_the_next_conduction_band_eV": 0.0, "hole_mass_mₑ": 3.5, "hole_masses_by_direction_mₑ": {"along b": 2.4, "at 6° from c": 2.8, "at 6° from the normal to the bc plane": 12}, "hole_density_of_states_mass_mₑ": 3.5, "effective_density_of_valence_states_at_300_K_per_cm3": 1.6e+20, "valence_top_at": "Γ", "distance_to_the_next_valence_band_eV": 0.12}, "structure": {"cell": {"a": 6.209, "b": 9.784, "c": 10.804, "beta": 118.93}, "sites": [["C", "4e", 0.0493, 0.0977, 0.1086], ["C", "4e", 0.1136, 0.7376, 0.2568], ["C", "4e", 0.1097, 0.2025, 0.2252], ["C", "4e", 0.1896, 0.5529, 0.4825], ["C", "4e", 0.2016, 0.1655, 0.689], ["C", "4e", 0.2368, 0.0426, 0.0879], ["C", "4e", 0.312, 0.1469, 0.3672], ["H", "4e", 0.0608, 0.6883, 0.6715], ["H", "4e", 0.0634, 0.1248, 0.5868], ["H", "4e", 0.1845, 0.6469, 0.2292], ["H", "4e", 0.2383, 0.0886, 0.7702], ["H", "4e", 0.2621, 0.7173, 0.8526], ["H", "4e", 0.255, 0.051, 0.3945], ["H", "4e", 0.3433, 0.5928, 0.4726], ["H", "4e", 0.3714, 0.1826, 0.6844], ["H", "4e", 0.3477, 0.221, 0.4506], ["H", "4e", 0.4255, 0.0742, 0.156], ["H", "4e", 0.4845, 0.1289, 0.3658]], "relaxed_in": "r²SCAN+rVV10", "starting_structure": "a measured one from the Crystallography Open Database"}, "ground_state": {"method": "r²SCAN+rVV10", "program": "dft", "energy_above_hull_meV_per_atom": 66, "magnetic_order": "none"}, "notes_on_the_results": {"notes": ["The remaining notes are on the crystal's structure and ground state.", "Its volume ends 7% smaller than in the measured structure from which it began. The calculation leaves out thermal and zero-point expansion."], "on_the_method": {"known_error": "We have no test on crystals of molecules or on bands as narrow as its electrons' and holes', whose masses depend strongly on the functional, and whose real carriers often hop as small polarons."}}, "run_times": {"this_property": ["r²SCAN+rVV10 single point with band energies, 5 runs (72 atoms, 20 k-points): from 17 s (bands at 38 k-points) to 48 s (bands at 320 k-points) on 16 vCPUs (AMD EPYC), summing to 3.1 min.", "BoltzTraP2, band interpolation and Boltzmann transport (72 atoms, 6 bands, 521 irreducible k-points): 4 s on 4 vCPUs (AMD EPYC).", "Together these used 49 vCPU-minutes."]}}